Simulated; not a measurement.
{"formula": "Pr3Pd6Sb5", "space_group": "Pmmn", "property": "plasma frequency and Fermi velocity", "method": {"name": "r²SCAN", "program": "Our DFT code and BoltzTraP2 26.3.1", "known_error": "In our tests on 28 metals, its plasma frequencies missed the measured ones by 13% in the median and were mostly too high, most of all in the magnets Fe and FeSn, at 1.7 and 2.6 times the measured."}, "notes": ["BoltzTraP2 interpolated the bands from 1085 irreducible k-points. The sums over the Fermi surface are at 300 K, without spin–orbit coupling. The plasma frequency is Drude's, unscreened. All electrons are taken to have one mean free path λ, which isn't calculated. Correlations that make electrons heavier are left out.", "The remaining notes are on the crystal's structure and ground state.", "Pr is calculated as trivalent, with its 4f electrons held in the core, so their moment and levels are left out. Its PAW file is pslibrary's, regenerated with an added f projector that was set by agreement with VASP.", "The ground state's values with spin–orbit coupling are our DFT code's without it, plus the changes that VASP finds in r²SCAN, since our DFT code can't add it with our PAW files that hold 4f electrons in the core."], "structure": {"origin_choice": 2, "cell": {"a": 4.463, "b": 13.489, "c": 10.262}, "sites": [["Pr", "2a", 0.25, 0.25, 0.2434], ["Pr", "4e", 0.25, 0.5774, 0.2468], ["Pd", "2b", 0.25, 0.75, 0.0117], ["Pd", "2b", 0.25, 0.75, 0.4802], ["Pd", "4e", 0.25, 0.0867, 0.9943], ["Pd", "4e", 0.25, 0.5681, 0.6064], ["Sb", "2a", 0.25, 0.25, 0.8402], ["Sb", "4e", 0.25, 0.1225, 0.5207], ["Sb", "4e", 0.25, 0.586, 0.8614]], "relaxed_in": "r²SCAN", "starting_structure": "a calculated one from the Materials Project"}, "values": {"plasma_frequency_eV": 3.03, "rms_fermi_velocity_1e5_m_per_s": 4.27, "resistivity_times_mean_free_path_1e-16_ohm_m2": 25.0, "lowest_plasma_frequency_eV": 2.46, "highest_plasma_frequency_eV": 3.88, "resistivity_times_mean_free_path_along_best_axis_1e-16_ohm_m2": 16.3, "resistivity_times_mean_free_path_along_worst_axis_1e-16_ohm_m2": 36.9}, "ground_state": {"method": "r²SCAN", "program": "our DFT code", "energy_above_hull_meV_per_atom": 0, "magnetic_order_without_4f_moments": "none"}, "notes_on_the_results": {"notes": ["The plasma frequency is 3.88 eV along a, 2.54 along c and 2.46 along b, with a root mean square of 3.03. On their own k-mesh, these sums have 0.42 states per eV and atom at the Fermi level.", "The resistivity times λ is 16.3 × 10⁻¹⁶ Ω m² along a, 31.5 along b and 36.9 along c, with a harmonic mean of 25.0."]}, "run_times": {"this_property": ["Our DFT code, r²SCAN single point with band energies, 11 runs (28 atoms, 72 k-points): from 32 s (bands at 75 k-points) to 5.4 min (bands at 320 k-points) on 16 vCPUs, summing to 29 min.", "BoltzTraP2, band interpolation and Boltzmann transport, 5 runs (28 atoms): from 2 s (13 bands, 36 irreducible k-points) to 8 s (14 bands, 1,085 irreducible k-points) on 4 vCPUs (Intel Xeon), summing to 17 s.", "Together these used 7.7 vCPU-hours."]}}